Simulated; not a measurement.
{"material": "amorphous Ti₀.₆P₀.₄O₂.₂ on 4H-SiC", "family": "amorphous insulators on GaN and silicon carbide", "design": {"channel": "4H-SiC", "host": "Ti", "guest": "P", "share": 0.4, "nitrogen": 0}, "what": "one cell of amorphous Ti₀.₆P₀.₄O₂.₂", "formula": "Ti21O77P14", "method": "Quenched from the melt with the learned potential PET-MAD, which also gave the vibrations, and relaxed with its cell in r²SCAN (our DFT code). The gap with vibrations is from one snapshot, so its difference from the gap at rest is noisy. A gap is at Γ. It passes over one filled level for every 20 anions, and up to as many empty ones that are spread over fewer than ten atoms. The optical permittivity is from r²SCAN in VASP.", "check_against_measurements": {"summary": "Barriers for holes were compared with 18 photoemission values from three groups, mostly of simple oxides on GaN. A change of insulator within one group's values was 0.63 eV off, against 1.03 eV for predicting no change, but among the metal oxides alone it was hardly better than predicting no change. Barriers for electrons failed the same check (1.6 eV off, no better than no change), and oxynitrides, the interface's own dipole and the other properties are unchecked.", "properties": {"barrier for holes": {"bar": "missed, with an error in a change of 0.63 eV, where 0.5 was allowed and predicting no change gives 1.03", "least_change_taken_as_resolved": "0.65 eV"}}, "failed": {"barrier for electrons": "an error in a change of 1.63 eV, against a bar of 0.50 and 1.60 for predicting no change"}}, "known_limit": "Against 12 measured cases on GaN and SiC, ten of this method's conduction edges were within about 0.8 eV, as often high as low. MgO's was about 3 eV too low, and that of an oxide of Al and Ti 1.5 eV too high. So a change in the barrier for electrons between insulators was no better than predicting none.", "caveats": ["By our own rule, a cell is partly crystallised if its cations' strongest Bragg peak is over half a perfect crystal's. Glassy ones have 0.15 to 0.4 of it, and some lie between.", "The hybrid's gaps of these glasses can miss those of real films by about 2 eV either way. Silica's is 9.9 eV against a measured 8.9 (Afanas'ev and Stesmans, 2000), and MgO's barriers on GaN are 2.3 eV for holes and 0.1 for electrons, against a measured 1.2 and 2.8 (Supardan and colleagues, 2019)."], "quench_ps": 13.8, "partly_crystallised": false, "density_g_cm3": 2.633, "optical_permittivity_zz": 3.339, "gap_ev": {"r2scan": 3.329, "hse06": 4.585, "dielectric_dependent_pbe0": 5.856, "dielectric_dependent_pbe0_with_vibrations": 5.696}, "cations": {"P": {"anions_around": 4.0, "median_bond_angstrom": 1.537}, "Ti": {"anions_around": 5.238, "median_bond_angstrom": 1.915}}, "largest_force_left_ev_angstrom": 0.06, "structure_from_learned_potential": {"lattice_angstrom": [[11.905, 0.0, 0.0], [0.0, 11.905, 0.0], [0.0, 0.0, 11.905]], "sites_fractional": [["P", 0.1398, 0.1226, 0.3508], ["O", 0.1858, 0.5422, 0.5964], ["O", 0.0356, 0.8853, 0.4776], ["O", 0.7502, 0.1288, 0.3209], ["O", 0.6063, 0.3185, 0.7863], ["P", 0.0863, 0.8044, 0.561], ["P", 0.4625, 0.5144, 0.1926], ["O", 0.7289, 0.7364, 0.2228], ["O", 0.4475, 0.6452, 0.5115], ["O", 0.3381, 0.5671, 0.1894], ["O", 0.6104, 0.9929, 0.7395], ["Ti", 0.5582, 0.1633, 0.7646], ["Ti", 0.534, 0.9634, 0.5949], ["O", 0.0813, 0.3898, 0.5023], ["O", 0.0233, 0.0705, 0.3693], ["O", 0.2778, 0.5885, 0.3955], ["O", 0.2237, 0.0976, 0.4435], ["O", 0.3213, 0.379, 0.9501], ["O", 0.0165, 0.6963, 0.5695], ["P", 0.5602, 0.7085, 0.5184], ["O", 0.9107, 0.6515, 0.2119], ["O", 0.6774, 0.3758, 0.3886], ["P", 0.7021, 0.3135, 0.6983], ["Ti", 0.5732, 0.7614, 0.2345], ["O", 0.5929, 0.2479, 0.2247], ["O", 0.0135, 0.5417, 0.3745], ["O", 0.4967, 0.4665, 0.0859], ["O", 0.1971, 0.158, 0.9279], ["O", 0.5916, 0.7633, 0.4069], ["O", 0.6517, 0.9383, 0.2798], ["Ti", 0.3376, 0.7258, 0.8444], ["Ti", 0.2941, 0.6493, 0.5573], ["O", 0.2714, 0.2554, 0.5929], ["O", 0.4674, 0.0669, 0.2604], ["O", 0.1629, 0.4967, 0.8913], ["Ti", 0.048, 0.616, 0.8868], ["P", 0.6962, 0.9991, 0.8425], ["O", 0.171, 0.708, 0.8349], ["Ti", 0.9622, 0.921, 0.3396], ["O", 0.9874, 0.4172, 0.1722], ["O", 0.8782, 0.2384, 0.157], ["O", 0.0956, 0.8622, 0.6746], ["Ti", 0.0411, 0.3786, 0.3507], ["P", 0.7367, 0.0277, 0.2394], ["O", 0.8767, 0.5072, 0.5551], ["O", 0.8752, 0.7857, 0.3675], ["P", 0.8219, 0.6922, 0.2969], ["Ti", 0.1261, 0.9807, 0.1326], ["Ti", 0.0852, 0.8495, 0.832], ["Ti", 0.5051, 0.9559, 0.3608], ["O", 0.6829, 0.1947, 0.6525], ["Ti", 0.1856, 0.3754, 0.637], ["O", 0.6889, 0.0708, 0.1276], ["O", 0.6473, 0.1116, 0.8899], ["Ti", 0.0223, 0.5434, 0.5224], ["Ti", 0.9495, 0.3594, 0.8287], ["P", 0.0731, 0.1156, 0.9214], ["O", 0.0448, 0.0778, 0.0445], ["Ti", 0.337, 0.2258, 0.9492], ["O", 0.6594, 0.8988, 0.9251], ["O", 0.893, 0.3771, 0.987], ["O", 0.3055, 0.7456, 0.0187], ["O", 0.275, 0.9497, 0.0861], ["O", 0.4254, 0.1902, 0.8385], ["O", 0.4532, 0.4322, 0.2951], ["O", 0.6875, 0.4045, 0.6096], ["O", 0.1869, 0.0773, 0.2385], ["O", 0.2055, 0.7712, 0.5194], ["O", 0.9745, 0.7553, 0.8574], ["O", 0.8981, 0.3268, 0.3635], ["O", 0.777, 0.4072, 0.1704], ["O", 0.4111, 0.9771, 0.4868], ["O", 0.4504, 0.8439, 0.2742], ["O", 0.6496, 0.6194, 0.5499], ["Ti", 0.5278, 0.1096, 0.1325], ["O", 0.264, 0.8867, 0.875], ["O", 0.0588, 0.8878, 0.2347], ["O", 0.5321, 0.6143, 0.2378], ["O", 0.0376, 0.6049, 0.0388], ["O", 0.36, 0.5736, 0.8777], ["O", 0.4173, 0.1937, 0.0714], ["O", 0.7811, 0.5938, 0.3692], ["O", 0.1156, 0.856, 0.0128], ["O", 0.1265, 0.2496, 0.3325], ["O", 0.9979, 0.2112, 0.8866], ["O", 0.4735, 0.8135, 0.8882], ["O", 0.0711, 0.3434, 0.7251], ["O", 0.3396, 0.7078, 0.6936], ["O", 0.5509, 0.8016, 0.6077], ["O", 0.9573, 0.5111, 0.8192], ["P", 0.2399, 0.5724, 0.2772], ["Ti", 0.775, 0.2835, 0.2816], ["O", 0.4963, 0.9812, 0.0283], ["O", 0.1618, 0.6651, 0.2319], ["O", 0.065, 0.0125, 0.8469], ["O", 0.2963, 0.4203, 0.7467], ["P", 0.2471, 0.8556, 0.0012], ["O", 0.4493, 0.2292, 0.4372], ["Ti", 0.5394, 0.3152, 0.3441], ["P", 0.2844, 0.4696, 0.8654], ["Ti", 0.7396, 0.5022, 0.4944], ["P", 0.5416, 0.8705, 0.9813], ["O", 0.6185, 0.9889, 0.4837], ["O", 0.8202, 0.3261, 0.7518], ["O", 0.8154, 0.9908, 0.8184], ["O", 0.5661, 0.7896, 0.0772], ["P", 0.883, 0.3599, 0.1119], ["O", 0.4612, 0.1084, 0.6414], ["O", 0.8526, 0.9732, 0.2334], ["Ti", 0.3584, 0.1489, 0.5253], ["Ti", 0.0379, 0.5742, 0.1821], ["O", 0.1691, 0.4648, 0.256]]}, "structure_after_r2scan": {"lattice_angstrom": [[11.929, -0.307, -0.212], [-0.307, 11.848, -0.068], [-0.212, -0.068, 11.932]], "sites_fractional": [["P", 0.1386, 0.1271, 0.3455], ["O", 0.1933, 0.5425, 0.5951], ["O", 0.0582, 0.8853, 0.4686], ["O", 0.7522, 0.1285, 0.3244], ["O", 0.6117, 0.3222, 0.7876], ["P", 0.1053, 0.8059, 0.5542], ["P", 0.4588, 0.5134, 0.1908], ["O", 0.7304, 0.7368, 0.2256], ["O", 0.4578, 0.6338, 0.5215], ["O", 0.3353, 0.5621, 0.1875], ["O", 0.5944, 0.9945, 0.7485], ["Ti", 0.5534, 0.1658, 0.7702], ["Ti", 0.5257, 0.9646, 0.5948], ["O", 0.0787, 0.3908, 0.5], ["O", 0.0229, 0.0709, 0.3669], ["O", 0.2849, 0.5896, 0.3931], ["O", 0.2266, 0.1001, 0.4352], ["O", 0.3122, 0.3792, 0.9554], ["O", 0.0306, 0.6972, 0.5625], ["P", 0.5706, 0.7042, 0.5238], ["O", 0.9067, 0.6464, 0.212], ["O", 0.6781, 0.3773, 0.3894], ["P", 0.7004, 0.3126, 0.6972], ["Ti", 0.5768, 0.7656, 0.2457], ["O", 0.5965, 0.2471, 0.228], ["O", 0.0146, 0.5417, 0.3725], ["O", 0.489, 0.4636, 0.0854], ["O", 0.1986, 0.1517, 0.9312], ["O", 0.6033, 0.7479, 0.41], ["O", 0.6449, 0.9359, 0.2904], ["Ti", 0.338, 0.7274, 0.8483], ["Ti", 0.3047, 0.6493, 0.5587], ["O", 0.2729, 0.2622, 0.5887], ["O", 0.4609, 0.0665, 0.2553], ["O", 0.1556, 0.493, 0.8963], ["Ti", 0.0464, 0.6158, 0.8865], ["P", 0.6911, 0.0055, 0.8443], ["O", 0.173, 0.7059, 0.8344], ["Ti", 0.9656, 0.9175, 0.3384], ["O", 0.9822, 0.4165, 0.1712], ["O", 0.8698, 0.2332, 0.1544], ["O", 0.1164, 0.8644, 0.669], ["Ti", 0.0378, 0.3786, 0.3465], ["P", 0.7333, 0.0234, 0.2467], ["O", 0.8807, 0.5068, 0.5549], ["O", 0.8827, 0.7797, 0.3713], ["P", 0.8223, 0.6873, 0.2967], ["Ti", 0.1212, 0.9786, 0.1272], ["Ti", 0.0927, 0.8478, 0.824], ["Ti", 0.4946, 0.9633, 0.3621], ["O", 0.6698, 0.1933, 0.6521], ["Ti", 0.184, 0.3761, 0.634], ["O", 0.683, 0.0631, 0.1345], ["O", 0.6516, 0.1201, 0.8918], ["Ti", 0.0263, 0.5427, 0.52], ["Ti", 0.9539, 0.3551, 0.8253], ["P", 0.0729, 0.1105, 0.9163], ["O", 0.0387, 0.0693, 0.0354], ["Ti", 0.3384, 0.2284, 0.9514], ["O", 0.66, 0.9094, 0.9337], ["O", 0.8928, 0.367, 0.9825], ["O", 0.3075, 0.7533, 0.024], ["O", 0.2737, 0.956, 0.0921], ["O", 0.424, 0.1975, 0.8406], ["O", 0.4537, 0.4309, 0.2933], ["O", 0.6875, 0.4036, 0.61], ["O", 0.1787, 0.0858, 0.2313], ["O", 0.2226, 0.7724, 0.5174], ["O", 0.9783, 0.7519, 0.8438], ["O", 0.8943, 0.3287, 0.3601], ["O", 0.7727, 0.3997, 0.1593], ["O", 0.4036, 0.9733, 0.4866], ["O", 0.4497, 0.836, 0.2898], ["O", 0.662, 0.6222, 0.5613], ["Ti", 0.526, 0.11, 0.132], ["O", 0.2705, 0.892, 0.8788], ["O", 0.0513, 0.8862, 0.2269], ["O", 0.5311, 0.6168, 0.2341], ["O", 0.0328, 0.6065, 0.0378], ["O", 0.3541, 0.5767, 0.8875], ["O", 0.4208, 0.1984, 0.0734], ["O", 0.7782, 0.5892, 0.3676], ["O", 0.1185, 0.8542, 0.0058], ["O", 0.1268, 0.2541, 0.3328], ["O", 0.0036, 0.2071, 0.8806], ["O", 0.4777, 0.809, 0.8935], ["O", 0.0682, 0.3437, 0.7192], ["O", 0.3455, 0.7102, 0.6981], ["O", 0.5582, 0.8046, 0.6044], ["O", 0.9552, 0.5079, 0.8156], ["P", 0.2415, 0.5734, 0.2754], ["Ti", 0.768, 0.2822, 0.2752], ["O", 0.4909, 0.985, 0.0224], ["O", 0.1663, 0.6666, 0.2312], ["O", 0.0634, 0.0078, 0.8383], ["O", 0.2883, 0.4222, 0.7535], ["P", 0.2508, 0.861, 0.0035], ["O", 0.4531, 0.2295, 0.4398], ["Ti", 0.5386, 0.3167, 0.3443], ["P", 0.2762, 0.4701, 0.8722], ["Ti", 0.741, 0.5041, 0.4979], ["P", 0.5435, 0.8753, 0.9872], ["O", 0.609, 0.9984, 0.4867], ["O", 0.8222, 0.3193, 0.747], ["O", 0.8066, 0.997, 0.8125], ["O", 0.5674, 0.8034, 0.0883], ["P", 0.8782, 0.3534, 0.1063], ["O", 0.4533, 0.1084, 0.6441], ["O", 0.845, 0.9672, 0.2418], ["Ti", 0.3557, 0.1544, 0.5275], ["Ti", 0.035, 0.5759, 0.1817], ["O", 0.1632, 0.4666, 0.2532]]}, "run_times": ["r²SCAN and HSE06 on the channel's crystal in our DFT code (8 atoms): 8 s on 16 vCPUs (Intel Xeon).", "melt, quench and vibrations of the glass with PET-MAD, 6 runs (112 atoms): 2,794 to 4,199 s each on 4 vCPUs (AMD EPYC).", "r²SCAN relaxation of the glass in our DFT code, 6 runs (112 atoms): 216 to 617 s each on 16 vCPUs (AMD EPYC, Intel Xeon).", "levels of the glass in our DFT code, once with HSE06 and twice with dielectric-dependent PBE0, 6 runs (112 atoms): 343 to 1,052 s each on 16 vCPUs (AMD EPYC, Intel Xeon).", "melt and quench of the insulator on the channel with PET-MAD, 10 runs (276 atoms): 837 to 1,934 s each on 16 vCPUs (AMD EPYC, Intel Xeon).", "r²SCAN relaxation of the stack in our DFT code, 10 runs (372 atoms): 273 to 814 s each on 16 vCPUs (Intel Xeon)."]}